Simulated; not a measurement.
{"defect": "interstitial Na", "place": "0.0 Å into the amorphous SiO₂ from interface 2, monoclinic HfO₂(001) over amorphous SiO₂", "stack": "monoclinic HfO₂(001) on amorphous SiO₂", "series": ["an interstitial at one place by the interface (at atom O212) in a stack of monoclinic HfO₂(001) on amorphous SiO₂, by its element", "interstitial Na in a stack of monoclinic HfO₂(001) on amorphous SiO₂, by its depth at interface 2, monoclinic HfO₂(001) over amorphous SiO₂"], "model": "It repeats 13 Å of monoclinic HfO₂ and 14 Å of amorphous SiO₂, with no vacuum. The periodic stack has 13 Å of monoclinic HfO₂(001), at its own lattice, and 14 Å of amorphous SiO₂, with two abrupt interfaces and no hydrogen. The glass was melted and quenched between the crystal's faces, with springs to keep the crystal whole, on the learned potential NEP89, and then annealed on the learned potential PET-MAD, while a restraint kept the layers from polarising along the normal. This one was chosen from 8 that r²SCAN relaxed, by their energies, gaps, built-in fields and odd coordinations. r²SCAN aged it by keeping whichever of 377 local disturbances lowered it, and relaxed its atoms and its period. It is one model of many possible local structures.", "method": "Plane-wave PAW DFT in our DFT code, with waves that fade out about a cutoff of 510 eV and end at 561, the one k-point (¼, ¼, ¼) and 0.01 eV of Gaussian smearing. The meta-GGA r²SCAN and the screened hybrid HSE06 each relaxed all the atoms, at a fixed lattice. The learned potential PET-MAD, which knows no charge, relaxed 72 starts near this site and proposed 18 forms. Rough neutral single points, and then the relaxed states' orbitals, suggested which charges could be stable with the Fermi level between about -0.6 and 6.9 eV on HSE06's scale below. No charge past ±4 was tried, nor past ±2 in a cell that differs from the clean one only by an O atom or an added H. r²SCAN relaxed the likeliest forms, and some that were built by rule, with the charge +1, 0 or −1. In each charge that it held, it also relaxed any new form among the lowest two that another learned potential found from those forms and 32 or more distortions. That search had two rounds, whose starts and forms are counted together, repeats included. The second had more and other distortions, and handed up to twice as many forms to r²SCAN. HSE06 relaxed the lowest of them and further starts, with the charge +1, 0 or −1. Each charge's lowest state was then solved again, in every functional, with a free spin and a search for lower electronic states. A charge counts only if it stays at the defect. Its periodic images are removed by this study's own solution of Komsa and Pasquarello's model, with a Gaussian charge and a fitted dipole between layers of calculated permittivity, lined up at the far atoms. As a check, HSE06 relaxed each state again in a cell of twice the area, without that search. A layer's band edges are calculated apart, in the same functional on a k-mesh, and lined up by the potential at its inner atoms. They are the bulk material's, and lack a thin layer's confinement, though a monolayer's are those of the lone sheet. A crystal's have r²SCAN's shift from spin–orbit coupling, which nothing else has, and a glass's lie in the tails of its bands. No energy has vibrations or temperature.", "known_errors": "Against 10 measured levels of dangling bonds at Si and SiC under SiO₂, HSE06 was 0.58 eV off on average (28% of the gap). That failed our check, as it did no better between like cases than predicting no change. On Si its +1/0 levels were on average 0.31 eV too low (28%), and its 0/−1 levels 0.13 eV too high (12%). On SiC those of a C adatom over a second-layer C, which may not be the measured centre, were 2.01 eV too high (62%). Against 46 measured levels of main-group defects in bulk crystals, placed in the middle of such stacks' channels, HSE06 gave a value for 43, and was 0.13 eV off on average (7% of the gap). That missed our marks, but beat predicting no change between like cases. Against 24 measured levels of transition metals placed likewise, HSE06 was 0.18 eV off on average (13% of the gap). That passed our check. Against 9 measured levels in insulators, which are less surely assigned, HSE06 gave a value for 7, and was 0.54 eV off on average (8% of the insulator's calculated gap), mostly too low. That missed our marks, but beat predicting no change between like cases. Against 36 measured valence offsets at insulators, HSE06 was 0.73 eV off on average (36% of their size), mostly too low. That missed our marks, but beat predicting no change between like cases. HSE06's isotropic hyperfine couplings were a median of 22% from 9 measured ones. That missed our marks, but beat predicting no change between like cases. This stack's HSE06 barrier for holes from monoclinic HfO₂ into amorphous SiO₂, as a mean over its interfaces, is 0.44 eV (43%) under the median of 2 laboratories' measurements. A 4×4 k-mesh moved r²SCAN's formation energies of seven defects by up to 0.03 eV (about 1%) in a stack on Si that is 12 Å wide, and a Si vacancy's by 0.18 eV (about 5%) in one of 11 Å. The search for forms had one round unless the method says two, and it can miss a lower one, above all in a glass. After one round, a harder search put some charge over 0.1 eV lower in r²SCAN in 18 of 70 random defects, by 0.55 eV on average (19% of those formation energies) and up to 1.3. After two, a third round did so in 8 of 50 others, by 0.47 eV on average (23% of those formation energies) and up to 1.0. A state with fewer than two unpaired electrons had our DFT code's light search for lower electronic states, and its standard one lowered none of 180 such states. In 139 defects, VASP's r²SCAN levels on the same structures differed by 0.02 eV on average (0.8% of the first layer's HSE06 gap).", "notes": ["In HSE06 these atoms have left their sites in the clean stack, by up to 1.5 Å: in charge +1, Si187. The energies and levels of such a charge include that rearrangement.", "In HSE06's charge +1 the stack has rebonded well beyond the defect, and an atom over 5 Å away has moved by over 1 Å. Its energy and levels include that rearrangement.", "A cell of twice the area moves HSE06's energy of charge +1 by -0.18 eV, so the values aren't converged to better than that.", "The defect may have further levels in its own layer's wider gap, since a charge whose orbital lies in the bands of monoclinic HfO₂ can't be kept on it here.", "In charge +1 it lies 4.3 Å into the amorphous SiO₂ from interface 2, monoclinic HfO₂(001) over amorphous SiO₂."], "conventions": "Edges, levels and orbitals count from each functional's own valence edge of monoclinic HfO₂, where that layer comes nearest to the defect. A formation energy has the Fermi level there, and exchanges atoms with bcc Na. A solid element has its r²SCAN structure, a dense k-mesh, and no spin unless it's Cr, Mn, Fe, Co or Ni. A hybrid's energy for a metal is a doubtful zero, as the program often warned there of an unstable state, and its search lowered Co and Ni by 0.1 to 0.3 eV an atom. Atoms keep their numbers in the clean stack. The near atoms' places count from the defect's centre, with z across the layers. Each is at its periodic image nearest that, so a bond may cross the cell's edge. An IAO charge is an atom's charge in our DFT code's intrinsic atomic orbitals. A distortion includes any shift of whole layers against each other, which so small a cell can exaggerate.", "band_edges_eV": {"HSE06": {"monoclinic HfO₂": {"valence": 0.0, "conduction": 5.68}, "amorphous SiO₂": {"valence": -0.61, "conduction": 6.86}}, "HISS": {"monoclinic HfO₂": {"valence": 0.0, "conduction": 6.51}, "amorphous SiO₂": {"valence": -0.67, "conduction": 7.87}}, "TASK": {"monoclinic HfO₂": {"valence": 0.0, "conduction": 5.51}, "amorphous SiO₂": {"valence": -0.54, "conduction": 7.95}}, "r²SCAN": {"monoclinic HfO₂": {"valence": 0.0, "conduction": 4.58}, "amorphous SiO₂": {"valence": -0.5, "conduction": 5.86}}, "G₀W₀ from HSE06, in the bulk crystal, on HSE06's scale, with no like correction to the defect's levels": {"known_error": "G₀W₀'s edges aren't shown to be better than the hybrids'.", "monoclinic HfO₂": {"valence": -0.84, "conduction": 5.76}}}, "lowest held charges as the Fermi level rises through the gap of monoclinic HfO₂": {"HSE06": ["+1", "−1"], "HISS": ["+1", "−1"], "TASK": ["+1"], "r²SCAN": ["+1"]}, "charge_transition_levels": [{"charges": "+1/0", "eV": {"HSE06": 5.56, "HISS": 6.24, "TASK": 6.24, "r²SCAN": 4.75}, "against monoclinic HfO₂": {"in the gap": ["HSE06", "HISS"], "over the conduction edge": ["TASK", "r²SCAN"]}, "in_HSE06": {"both_charges_can_be_the_lowest": false, "mass_weighted_distortion_angstrom_root_u": 27.3, "note": "The two charges differ in their bonds, so the distortion and any relaxation energy include that rebonding, which may have a barrier.", "from the edges of monoclinic HfO₂, eV": {"over_valence": 5.56, "under_conduction": 0.13}, "from the edges of amorphous SiO₂, eV": {"over_valence": 6.17, "under_conduction": 1.3}, "at the fixed atoms of charge 0": {"vertical_level_eV": 4.19, "relaxation_energy_eV": 1.37}, "eV in a cell of twice the area": 5.74}}, {"charges": "+1/−1", "eV": {"HSE06": 5.49, "HISS": 6.22, "TASK": 5.68, "r²SCAN": 4.68}, "against monoclinic HfO₂": {"in the gap": ["HSE06", "HISS"], "over the conduction edge": ["TASK", "r²SCAN"]}, "in_HSE06": {"both_charges_can_be_the_lowest": true, "mass_weighted_distortion_angstrom_root_u": 27.7, "note": "The two charges differ in their bonds, so the distortion and any relaxation energy include that rebonding, which may have a barrier.", "from the edges of monoclinic HfO₂, eV": {"over_valence": 5.49, "under_conduction": 0.19}, "from the edges of amorphous SiO₂, eV": {"over_valence": 6.1, "under_conduction": 1.37}, "eV in a cell of twice the area": 5.6}}, {"charges": "0/−1", "eV": {"HSE06": 5.43, "HISS": 6.2, "TASK": 5.13, "r²SCAN": 4.62}, "against monoclinic HfO₂": {"in the gap": ["HSE06", "HISS", "TASK"], "over the conduction edge": ["r²SCAN"]}, "in_HSE06": {"both_charges_can_be_the_lowest": false, "mass_weighted_distortion_angstrom_root_u": 3.3, "from the edges of monoclinic HfO₂, eV": {"over_valence": 5.43, "under_conduction": 0.25}, "from the edges of amorphous SiO₂, eV": {"over_valence": 6.04, "under_conduction": 1.43}, "at the fixed atoms of charge −1": {"vertical_level_eV": 4.48, "relaxation_energy_eV": 0.94}, "eV in a cell of twice the area": 5.45}}], "U = E(q+1) + E(q−1) − 2E(q), in eV, by q": {"0": {"HSE06": -0.13, "HISS": -0.04, "TASK": -1.11, "r²SCAN": -0.13}}, "agreement_of_the_functionals": {"formation_energies_of_one_sign": "3 of 3"}, "run_times": ["r²SCAN relaxation in our DFT code (267 atoms): 128 s on 16 vCPUs (AMD EPYC).", "search of the defect's forms with the learned potential PET-MAD, 2 runs (268 atoms): 509 to 646 s each on 16 vCPUs (AMD EPYC).", "r²SCAN single point with a search for lower states in our DFT code (267 atoms): 174 s on 32 vCPUs (AMD EPYC).", "r²SCAN rough single points on the proposed forms in our DFT code, 3 runs (268 atoms): 74 to 360 s each on 16 vCPUs (AMD EPYC 9755, Intel Xeon 6975P-C).", "r²SCAN relaxation in our DFT code, 9 runs (267 to 268 atoms): 13 to 36 s each on one H100.", "relaxations with a learned potential, and not DFT, 6 runs (268 atoms): 11 to 22 s each on one shared H100.", "r²SCAN single point with a search for lower states in our DFT code, 4 runs (268 atoms): 21 to 30 s each on one H100.", "HSE06 relaxation in our DFT code (267 atoms): 445 s on 32 vCPUs (AMD EPYC).", "HSE06 single point with a search for lower states in our DFT code (267 atoms): 61 s on one H200.", "HSE06 relaxation in our DFT code, 7 runs (268 to 535 atoms): 23 to 149 s each on one H100.", "HSE06 single point with a search for lower states in our DFT code, 5 runs (268 atoms): 56 to 93 s each on one H100.", "HISS single point with a search for lower states in our DFT code, 3 runs (268 atoms): 100 to 134 s each on one H100.", "HISS single point with a search for lower states in our DFT code (267 atoms): 89 s on one H200.", "TASK single point with a search for lower states in our DFT code, 3 runs (268 atoms): 22 to 38 s each on one H100.", "TASK single point with a search for lower states in our DFT code (267 atoms): 20 s on one H200."]}